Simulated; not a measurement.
{"material": "TiAl(101) on YOF(0001) (rhombohedral oxyfluoride structure)", "family": "metal films on oxides and halides", "design": {"metal": "TiAl(101)", "substrate": "YOF(0001)"}, "interface": "TiAl(101) on YOF(0001) (rhombohedral oxyfluoride structure)", "metal_structure": "L1₀", "model": "A clean film on a clean face, at 0 K. It is strained to a common cell with at least six of its atoms to a layer, and never to a smaller one or a multiple of that, even where the two lattices match, so it usually meets the face at many different sites. The work of adhesion is the work to part them, or twice the metal's surface energy if that is less. The contact angle follows from it by the Young–Dupré equation.", "method": "r²SCAN+rVV10 with PAW at 450 eV, in the DFT code. The learned potential PET-MAD searched for the face's reconstruction and the film's placing, and DFT relaxed the lowest that it found, with the ceramic's lower half held and the film's outer layers rigid. There is no dipole correction. Each material's crystal and surface energy, and an insulator's band edges, were calculated once beforehand, and aren't among this design's timed runs.", "check_against_measurements": {"summary": "The work of adhesion was compared with published wetting, mostly read at second hand (Harding 1970, Ogino 1973, Li 1992, Gladkikh 2015, and others). Nearly all is of liquid drops, whose works were divided by 0.78, the median ratio of the liquids' measured tensions to the calculated surface energies. On 46 pairs, changes were 0.73 J/m² off, against 0.84 for predicting none, but changes of substrate alone were no better than predicting none, and Fe, Co and Ni on silica came out about 1 J/m² too low. So the least change is supported only for a change of metal. A single contact angle, fitted to all pairs, does better, at 0.60. Pairs that reacted in the laboratory were left out, though some are allowed here, such as Ti on MgO. The angle was not scored, and the height and the barrier are unchecked. Three pairs that were found later, on Y₂O₃ and BaTiO₃, were missed by 0.4 to 0.6 J/m², and leave those figures nearly as they are. Only 16 of the listed crystals were compared, so the rest are unchecked, as are films of Sb, Bi and compounds.", "properties": {"work of adhesion": {"bar": "missed, with an error in a change of 0.73 J/m² where at most 0.45 was allowed, and 73% of signs right where 80% were needed", "least_change_taken_as_resolved": "0.8 J/m²"}}, "failed": {"a work of adhesion's change between two substrates": "an error in a change of 0.68 J/m², against a bar of 0.45 and 0.60 for predicting no change"}}, "warnings": ["The film is perfectly ordered, and none of its elements is let gather at a face. Its contact angle is only formal."], "work_of_adhesion_J_per_m2": 0.54, "work_to_part_J_per_m2": 0.54, "work_to_part_before_sides_relax_J_per_m2": 1.18, "work_to_part_by_PET_MAD_J_per_m2": 0.58, "given_back_as_sides_relax_J_per_m2": {"film": 0.12, "ceramic": 0.51}, "contact_angle_degrees": 137, "metal_surface_energy_J_per_m2": 2.05, "ceramic_surface_energy_mean_of_both_faces_J_per_m2": 0.68, "first_layer_above_highest_ceramic_atom_angstrom": 1.53, "first_layer_to_nearest_ceramic_atom": {"Al–F": {"least_angstrom": 2.71, "mean_angstrom": 3.05, "film_atoms": 6, "film_atoms_near_the_least": 3, "near_means_within_angstrom": 0.35}, "Al–Y": {"least_angstrom": 3.51, "mean_angstrom": 3.74, "film_atoms": 6, "film_atoms_near_the_least": 4, "near_means_within_angstrom": 0.35}, "Al–O": {"least_angstrom": 4.0, "mean_angstrom": 4.24, "film_atoms": 6, "film_atoms_near_the_least": 3, "near_means_within_angstrom": 0.35}, "Ti–F": {"least_angstrom": 2.07, "mean_angstrom": 2.18, "film_atoms": 6, "film_atoms_near_the_least": 6, "near_means_within_angstrom": 0.35}, "Ti–Y": {"least_angstrom": 3.61, "mean_angstrom": 3.72, "film_atoms": 6, "film_atoms_near_the_least": 6, "near_means_within_angstrom": 0.35}, "Ti–O": {"least_angstrom": 4.09, "mean_angstrom": 4.24, "film_atoms": 6, "film_atoms_near_the_least": 6, "near_means_within_angstrom": 0.35}}, "in_the_top_angstrom_of_a_cell_of_the_bare_face": "1 F", "area_angstrom2": 86.9, "film_principal_strains": [0.0305, 0.0153], "angle_as_laid_between_film_shortest_in_plane_bond_and_face_shortest_repeat_degrees": 10.9, "k_mesh": [3, 3, 1], "electron_barrier_with_HSE06_edges_eV": 2.02, "ceramic_HSE06_gap_on_its_mesh_eV": 6.66, "barrier_range_over_the_middle_atoms_eV": 0.37, "barrier_definition": "The bulk's HSE06 conduction edge, lined up on the electrostatic potential at the slab's middle atoms, less the slab's r²SCAN+rVV10 Fermi level. The range is the span of those atoms' line-ups. That span is between single sites of a thin, relaxed slab, and isn't the mean's error. In 173 test designs the innermost atoms alone moved the mean by at most about 0.25 eV.", "bulk_HSE06_and_r2SCAN_edges_seconds_on_16_CPUs": 13, "crystals": ["YOF is indexed in R-3m, with a = 3.786 Å, c = 18.834 Å, as DFT relaxed it. It started from the Crystallography Open Database's entry 2106385, which PET-MAD relaxed first.", "TiAl is indexed in P4/mmm, with a = 2.806 Å, c = 4.057 Å, as DFT relaxed it. It started from the Materials Project's entry mp-1953, which PET-MAD relaxed first."], "structure_relaxed_by_PET_MAD": {"cell_angstrom": [[-1.893, 9.836, 0.0], [-7.572, -6.558, 0.0], [0.0, 0.0, 31.595]], "elements": ["F", "F", "F", "F", "F", "F", "F", "Y", "Y", "Y", "Y", "Y", "Y", "Y", "O", "O", "O", "O", "O", "O", "O", "O", "O", "O", "O", "O", "O", "O", "Y", "Y", "Y", "Y", "Y", "Y", "Y", "F", "F", "F", "F", "F", "F", "F", "F", "F", "F", "F", "F", "F", "F", "Y", "Y", "Y", "Y", "Y", "Y", "Y", "O", "O", "O", "O", "O", "O", "O", "O", "O", "O", "O", "O", "O", "O", "Y", "Y", "Y", "Y", "Y", "Y", "Y", "F", "F", "F", "F", "F", "F", "F", "Ti", "Ti", "Ti", "Ti", "Ti", "Ti", "Al", "Al", "Al", "Al", "Al", "Al", "Ti", "Ti", "Ti", "Ti", "Ti", "Ti", "Al", "Al", "Al", "Al", "Al", "Al", "Ti", "Ti", "Ti", "Ti", "Ti", "Ti", "Al", "Al", "Al", "Al", "Al", "Al", "Ti", "Ti", "Ti", "Ti", "Ti", "Ti", "Al", "Al", "Al", "Al", "Al", "Al"], "positions_angstrom": [[-7.573, -0.001, 5.5], [-5.68, 3.278, 5.5], [-3.787, 6.556, 5.5], [-5.68, -3.28, 5.5], [-3.787, -0.001, 5.5], [-1.894, 3.278, 5.5], [-1.894, 9.835, 5.5], [-5.68, 1.092, 6.562], [-3.786, 4.37, 6.562], [-1.894, 7.649, 6.562], [-3.786, -2.187, 6.562], [-1.894, 1.092, 6.562], [-7.572, -2.187, 6.562], [-7.572, 4.37, 6.562], [-3.787, 2.185, 7.126], [-1.894, 5.464, 7.126], [-7.573, 2.185, 7.126], [-1.894, -1.094, 7.126], [-7.573, -4.373, 7.126], [-5.68, -1.094, 7.126], [-5.68, 5.464, 7.126], [-5.679, 1.092, 8.813], [-3.786, 4.371, 8.813], [-1.893, 7.65, 8.813], [-3.786, -2.187, 8.813], [-1.893, 1.092, 8.813], [-7.572, -2.187, 8.813], [-7.572, 4.371, 8.813], [-3.786, 2.185, 9.375], [-1.893, 5.464, 9.375], [-7.572, 2.185, 9.375], [-1.893, -1.094, 9.375], [-7.572, -4.372, 9.375], [-5.679, -1.094, 9.375], [-5.679, 5.464, 9.375], [-7.572, 0.0, 10.426], [-5.679, 3.279, 10.426], [-3.786, 6.558, 10.426], [-5.679, -3.279, 10.426], [-3.786, 0.0, 10.426], [-1.893, 3.279, 10.426], [0.0, 0.0, 10.426], [-3.786, 2.183, 11.832], [-1.86, 5.452, 11.847], [-7.555, 2.201, 11.855], [-1.901, -1.108, 11.846], [-7.6, -4.381, 11.838], [-5.692, -1.095, 11.855], [-5.684, 5.492, 11.86], [-7.549, -0.015, 12.832], [-5.687, 3.324, 12.815], [-3.768, 6.566, 12.817], [-5.681, -3.268, 12.857], [-3.8, -0.006, 12.834], [-1.907, 3.233, 12.827], [-1.903, 9.831, 12.822], [-5.642, 1.132, 13.435], [-3.752, 4.372, 13.398], [-1.843, 7.634, 13.411], [-3.818, -2.159, 13.479], [-1.937, 1.039, 13.452], [-7.581, -2.24, 13.474], [-7.626, 4.426, 13.439], [-7.458, -0.042, 15.136], [-5.72, 3.416, 15.073], [-3.775, 6.593, 15.061], [-5.641, -3.263, 15.374], [-3.846, -0.01, 15.366], [-1.946, 3.156, 15.213], [-1.919, 9.81, 15.121], [-5.71, 1.228, 15.644], [-3.752, 4.406, 15.634], [-1.825, 7.599, 15.649], [-3.693, -2.222, 15.739], [-1.872, 1.0, 15.724], [-7.647, -2.211, 15.688], [-7.653, 4.335, 15.693], [-4.554, 2.724, 17.152], [-1.89, 5.471, 16.56], [-7.559, 2.186, 16.64], [-1.691, -1.255, 16.917], [-7.693, -4.592, 16.956], [-6.738, -1.183, 17.611], [-4.918, 5.661, 17.191], [-8.87, 7.448, 19.289], [-9.86, 4.786, 19.063], [-10.889, 2.043, 19.028], [-15.563, 3.518, 19.287], [-11.843, -0.762, 19.148], [-14.564, 6.231, 19.098], [-13.612, 1.423, 19.332], [-14.651, -1.336, 19.283], [-8.022, 2.511, 19.149], [-12.683, 4.129, 19.219], [-10.976, 9.711, 19.288], [-11.745, 6.938, 19.259], [-13.298, -0.27, 21.513], [-14.212, -3.014, 21.483], [-9.48, 10.69, 21.493], [-12.32, 2.503, 21.518], [-10.432, 7.995, 21.494], [-11.37, 5.239, 21.488], [-15.171, 1.945, 21.515], [-8.564, 5.737, 21.486], [-9.498, 3.044, 21.413], [-14.21, 4.677, 21.463], [-10.48, 0.343, 21.473], [-13.287, 7.412, 21.45], [-14.823, 0.294, 23.787], [-8.198, 4.119, 23.787], [-9.144, 1.386, 23.787], [-13.877, 3.026, 23.787], [-11.984, 8.49, 23.787], [-12.93, 5.758, 23.787], [-9.144, 9.037, 23.787], [-10.091, 6.305, 23.787], [-11.037, 3.572, 23.787], [-15.77, 5.212, 23.787], [-11.984, 0.84, 23.787], [-12.93, -1.892, 23.787], [-8.783, 7.382, 26.095], [-9.729, 4.649, 26.095], [-10.676, 1.917, 26.095], [-15.408, 3.556, 26.095], [-11.622, -0.815, 26.095], [-14.462, 6.289, 26.095], [-13.515, 1.371, 26.095], [-14.462, -1.362, 26.095], [-7.836, 2.464, 26.095], [-12.569, 4.103, 26.095], [-10.676, 9.568, 26.095], [-11.622, 6.835, 26.095]]}, "structure_relaxed_by_DFT": {"cell_angstrom": [[-1.893, 9.836, 0.0], [-7.572, -6.558, 0.0], [0.0, 0.0, 31.595]], "elements": ["F", "F", "F", "F", "F", "F", "F", "Y", "Y", "Y", "Y", "Y", "Y", "Y", "O", "O", "O", "O", "O", "O", "O", "O", "O", "O", "O", "O", "O", "O", "Y", "Y", "Y", "Y", "Y", "Y", "Y", "F", "F", "F", "F", "F", "F", "F", "F", "F", "F", "F", "F", "F", "F", "Y", "Y", "Y", "Y", "Y", "Y", "Y", "O", "O", "O", "O", "O", "O", "O", "O", "O", "O", "O", "O", "O", "O", "Y", "Y", "Y", "Y", "Y", "Y", "Y", "F", "F", "F", "F", "F", "F", "F", "Ti", "Ti", "Ti", "Ti", "Ti", "Ti", "Al", "Al", "Al", "Al", "Al", "Al", "Ti", "Ti", "Ti", "Ti", "Ti", "Ti", "Al", "Al", "Al", "Al", "Al", "Al", "Ti", "Ti", "Ti", "Ti", "Ti", "Ti", "Al", "Al", "Al", "Al", "Al", "Al", "Ti", "Ti", "Ti", "Ti", "Ti", "Ti", "Al", "Al", "Al", "Al", "Al", "Al"], "positions_angstrom": [[-7.573, -0.001, 5.5], [-5.68, 3.278, 5.5], [-3.787, 6.556, 5.5], [-5.68, -3.28, 5.5], [-3.787, -0.001, 5.5], [-1.894, 3.278, 5.5], [-1.894, 9.835, 5.5], [-5.68, 1.092, 6.562], [-3.786, 4.37, 6.562], [-1.894, 7.649, 6.562], [-3.786, -2.187, 6.562], [-1.894, 1.092, 6.562], [-7.572, -2.187, 6.562], [-7.572, 4.37, 6.562], [-3.787, 2.185, 7.126], [-1.894, 5.464, 7.126], [-7.573, 2.185, 7.126], [-1.894, -1.094, 7.126], [-7.573, -4.373, 7.126], [-5.68, -1.094, 7.126], [-5.68, 5.464, 7.126], [-5.679, 1.092, 8.813], [-3.786, 4.371, 8.813], [-1.893, 7.65, 8.813], [-3.786, -2.187, 8.813], [-1.893, 1.092, 8.813], [-7.572, -2.187, 8.813], [-7.572, 4.371, 8.813], [-3.786, 2.185, 9.375], [-1.893, 5.464, 9.375], [-7.572, 2.185, 9.375], [-1.893, -1.094, 9.375], [-7.572, -4.372, 9.375], [-5.679, -1.094, 9.375], [-5.679, 5.464, 9.375], [-7.572, 0.0, 10.426], [-5.679, 3.279, 10.426], [-3.786, 6.558, 10.426], [-5.679, -3.279, 10.426], [-3.786, 0.0, 10.426], [-1.893, 3.279, 10.426], [0.0, 0.0, 10.426], [-3.792, 2.183, 11.784], [-1.86, 5.458, 11.796], [-7.566, 2.204, 11.803], [-1.899, -1.11, 11.795], [-7.606, -4.377, 11.788], [-5.7, -1.093, 11.821], [-5.696, 5.498, 11.809], [-7.547, -0.023, 12.854], [-5.701, 3.337, 12.812], [-3.778, 6.576, 12.816], [-5.68, -3.254, 12.889], [-3.813, -0.001, 12.87], [-1.919, 3.224, 12.836], [-1.915, 9.834, 12.823], [-5.658, 1.156, 13.409], [-3.758, 4.384, 13.357], [-1.84, 7.632, 13.398], [-3.81, -2.155, 13.45], [-1.944, 1.033, 13.416], [-7.604, -2.251, 13.455], [-7.642, 4.432, 13.409], [-7.436, -0.069, 15.094], [-5.731, 3.454, 15.014], [-3.794, 6.604, 15.013], [-5.635, -3.236, 15.288], [-3.859, 0.002, 15.28], [-1.983, 3.137, 15.139], [-1.944, 9.828, 15.061], [-5.711, 1.243, 15.649], [-3.766, 4.41, 15.618], [-1.832, 7.604, 15.645], [-3.687, -2.211, 15.768], [-1.881, 0.99, 15.738], [-7.67, -2.249, 15.697], [-7.674, 4.359, 15.681], [-4.53, 2.717, 17.034], [-1.895, 5.466, 16.401], [-7.589, 2.207, 16.427], [-1.742, -1.221, 16.777], [-7.672, -4.513, 16.778], [-6.882, -1.139, 17.604], [-5.001, 5.649, 17.086], [-8.853, 7.426, 19.233], [-9.869, 4.814, 19.012], [-10.879, 2.027, 18.979], [-15.53, 3.539, 19.224], [-11.834, -0.759, 19.08], [-14.55, 6.209, 19.022], [-13.618, 1.417, 19.225], [-14.665, -1.352, 19.21], [-7.999, 2.51, 19.091], [-12.67, 4.126, 19.132], [-10.991, 9.729, 19.24], [-11.732, 6.955, 19.154], [-13.302, -0.271, 21.429], [-14.191, -3.016, 21.427], [-9.47, 10.691, 21.418], [-12.329, 2.507, 21.428], [-10.429, 7.995, 21.41], [-11.371, 5.246, 21.41], [-15.149, 1.944, 21.43], [-8.557, 5.725, 21.413], [-9.489, 3.045, 21.338], [-14.193, 4.679, 21.392], [-10.488, 0.342, 21.405], [-13.27, 7.412, 21.364], [-14.798, 0.289, 23.694], [-8.173, 4.114, 23.694], [-9.119, 1.382, 23.694], [-13.852, 3.021, 23.694], [-11.959, 8.486, 23.694], [-12.905, 5.753, 23.694], [-9.119, 9.032, 23.694], [-10.066, 6.3, 23.694], [-11.012, 3.568, 23.694], [-15.745, 5.207, 23.694], [-11.959, 0.835, 23.694], [-12.905, -1.897, 23.694], [-8.758, 7.377, 26.002], [-9.704, 4.644, 26.002], [-10.651, 1.912, 26.002], [-15.383, 3.552, 26.002], [-11.597, -0.82, 26.002], [-14.437, 6.284, 26.002], [-13.49, 1.366, 26.002], [-14.437, -1.366, 26.002], [-7.811, 2.459, 26.002], [-12.544, 4.098, 26.002], [-10.651, 9.563, 26.002], [-11.597, 6.83, 26.002]]}, "notes_on_the_results": {"warnings": ["The ceramic's top, from which the height is taken, is at its highest F, and 0.90 Å above the bare face's. Of the atoms in its outer 1 Å, 3 of 7 F have risen by 0.33 to 0.90 Å, 1 of 2 Y has risen by 0.13 Å and 2 of 7 F have sunk by 0.28 to 0.30 Å. The rest have kept their heights within 0.1 Å."]}, "run_times": ["search of a film's placings with PET-MAD (132 atoms): 134 s on 16 vCPUs (Intel Xeon).", "r²SCAN+rVV10 relaxation of a slab, 5 runs (48 to 132 atoms): 61 to 747 s each on 16 vCPUs (AMD EPYC, Intel Xeon).", "r²SCAN+rVV10 levels of a slab (132 atoms): 91 s on 16 vCPUs (AMD EPYC)."]}